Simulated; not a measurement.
{"material": "P6₃/mmc PtSn(10-10) on I4/mmm Mn₂Au(103)", "family": "joints between two conductors", "design": {"substrate": "Mn2Au", "film": "PtSn", "fit": 1}, "method": "One abrupt interface between two stoichiometric slabs in vacuum, at 0 K, with the film strained to the substrate. Indices are on the axes of each space group's standard setting. Each crystal was relaxed beforehand in r²SCAN+rVV10 in VASP. The learned potential PET-MAD ranked its faces and endings, and with D3 chose the arrangement, and but for magnetic metals and some other magnets set the film's thinning and inner displacements and each slab's far face, which DFT holds as they are. r²SCAN+rVV10 in our DFT code (PAW, 480 eV, dipole correction) relaxed up to 6 Å on each side of the interface, and the same atoms of each slab alone, for up to three pairs of endings. The values are those of the pair with the highest work of separation less the cost of its two cuts, which is the potential's less what the bare slabs gain in DFT.", "check_against_measurements": {"summary": "The works were compared with published values for 30 pairs. The 6 pairs of solid elements, whose values rest on estimated surface energies, were 0.27 J/m² off (root mean square), but the 24 of a metal on a carbide, nitride or boride, mostly measured as liquid drops and then raised by 28% (the median by which the solid metals' calculated surface energies exceed their liquids' measured surface tensions), were 1.3 J/m² too high on average, and their differences hardly beat predicting none (1.15 against 1.26 J/m²). The work functions of 41 faces, nearly all of elements, were 0.31 eV off, and 0.11 eV too low on average. Works between other compounds, and the distance, are unchecked. About a fifth of the library was added after this comparison: most of its magnets, ordered alloys and semimetals, every crystal of over 24 atoms, and those with Pr, Nd or a noble gas.", "properties": {"work of separation": {"bar": "missed, with an error in a change of 1.18 J/m², against a bar of 0.45 and 1.44 for predicting no change", "least_change_taken_as_resolved": "1.45 J/m²"}, "contact potential": {"bar": "missed, with an error in a change of 0.41 eV, against a bar of 0.30 and 0.82 for predicting no change", "least_change_taken_as_resolved": "0.45 eV"}}}, "warnings": ["r²SCAN often makes a magnetic metal's moments too large, as it may Mn₂Au's.", "Nothing tests how far the two crystals would react in time, or whether this interface could be grown. Other faces, endings or oxygen contents can give very different values."], "substrate": {"formula": "Mn2Au", "space_group": "I4/mmm", "lattice_lengths_A": [3.306, 3.306, 8.453], "face": "(103)", "cells_in_the_ending": 1, "outer_planes_before_relaxing": "Mn₂Au, Mn₂Au at 2.2 Å", "on_the_relaxed_bare_face": "each element's outermost atom lies at a depth of 0.0 Å for Mn and 0.1 Å for Au", "space_group_note": "The group is that without the spins. The cell was relaxed in a magnetic order of lower symmetry.", "bare_work_function_eV": 4.47}, "film": {"formula": "PtSn", "space_group": "P6_3/mmc", "lattice_lengths_A": [4.128, 4.128, 5.466], "face": "(10-10)", "cells_in_the_ending": 1, "outer_planes_before_relaxing": "Sn, Pt₂ at 1.2 Å, Sn at 2.4 Å", "on_the_relaxed_bare_face": "each element's outermost atom lies at a depth of 0.0 Å for Sn and 1.2 Å for Pt", "note": "The lattice lengths are the unstrained crystal's, and the bare levels the strained film's.", "bare_work_function_eV": 4.54}, "fit": "2 cells of PtSn(10-10) on 2 of Mn₂Au(103), with [1-213] along [010], in 43.1 Å² and 68 atoms; the film is strained by −0.6% and −4.0% in the plane and +2.5% along its normal", "values": {"work_of_separation_J_per_m2": 2.17, "shortest_distance_across_A": 2.61, "contact_potential_eV": 0.07}, "standard_errors": {}, "definitions": {"work_of_separation_J_per_m2": "The energy to part the interface into two relaxed slabs, with the film still strained.", "shortest_distance_across_A": "The shortest distance between an atom of the substrate and one of the film.", "contact_potential_eV": "The film's work function less the substrate's, on the bare faces that join."}, "search": ["the learned potential PET-MAD, with D3's dispersion, relaxed 32 placings, and has a work of separation of 2.52 J/m² for this one", "Mn₂Au ends, before relaxing and in one cell of its face, in Mn₂Au, Mn₂Au at 2.2 Å", "PtSn ends, before relaxing and in one cell of its face, in Sn, Pt₂ at 1.2 Å, Sn at 2.4 Å", "the potential has no spin, and was given V in place of Mn", "in the search, magnetic Mn₂Au kept its bulk's structure throughout"], "other_endings": [], "bonding": "shortest distance across 2.61 Å (Pt–Mn, the film's atom first); contacts within 1.17 times their covalent radii and 0.7 Å of both atoms' shortest: Pt–Mn 11.6 per nm² at 2.61–3.10 Å, Sn–Mn 9.3 per nm² at 2.69–2.86 Å, Sn–Au 7.0 per nm² at 2.71–3.16 Å, Pt–Au 2.3 per nm² at 3.16 Å", "magnetism": ["bulk Mn₂Au is antiferromagnetic, with 4.0 µB on Mn, which came lowest from 8 collinear starts in VASP's r²SCAN before it was relaxed, by 216 meV for each magnetic atom; longer and non-collinear orders weren't tried, and the real crystal's may differ", "in our DFT code's spheres, which differ from VASP's, its magnetic atoms nearest the interface have 3.9 to 4.2 µB on Mn, against 4.1 to 4.3 µB on Mn at the bare face; inside the slab they have 4.0 µB on Mn", "Mn₂Au's cells are counted as magnetic ones, and its slab's moments needn't cancel", "with spins started as in the bulk, the joined cell has 0.0 µB, and its parts −0.1"], "moments_of_the_structures_atoms_bohr_magnetons": [4.21, -0.02, -4.13, 3.98, -0.01, -3.96, 3.97, 0.0, -3.97, 3.97, 0.0, -3.99, 3.94, 0.01, -3.94, 3.9, 0.03, -3.9, 4.21, -0.02, -4.13, 3.98, -0.01, -3.96, 3.96, -0.0, -3.96, 3.95, 0.0, -3.93, 3.94, -0.01, -3.98, 4.02, 0.01, -4.18, -0.0, -0.0, -0.0, -0.0, 0.0, -0.0, -0.0, -0.0, 0.0, 0.0, -0.0, 0.0, 0.0, -0.01, -0.01, -0.01, -0.0, -0.0, 0.0, -0.0, -0.0, -0.0, -0.0, -0.0, -0.0, 0.0, -0.0, -0.0, -0.0, 0.01, -0.0, 0.0], "structure": {"cell_A": [[-6.612, 0.0, 0.0], [-1.653, -6.516, 0.0], [0.0, 0.0, 40.32]], "symbols": "Mn Au Mn Mn Au Mn Mn Au Mn Mn Au Mn Mn Au Mn Mn Au Mn Mn Au Mn Mn Au Mn Mn Au Mn Mn Au Mn Mn Au Mn Mn Au Mn Sn Pt Pt Sn Sn Pt Pt Sn Sn Pt Pt Sn Sn Pt Pt Sn Sn Pt Pt Sn Sn Pt Pt Sn Sn Pt Pt Sn Sn Pt Pt Sn", "substrate_atoms": 36, "positions_from_the_learned_potential_A": [[-4.96, -2.63, 7.17], [-3.31, -0.45, 7.18], [-3.31, -4.78, 7.2], [-4.96, -5.15, 9.32], [-3.31, -2.97, 9.33], [-4.96, -0.78, 9.34], [-3.31, -1.15, 11.46], [-3.31, -5.48, 11.47], [-4.96, -3.3, 11.49], [-3.31, -3.67, 13.6], [-4.96, -1.48, 13.62], [-4.96, -5.82, 13.63], [-3.31, -6.18, 15.75], [-4.96, -4.0, 15.76], [-3.31, -1.82, 15.78], [-4.96, -2.18, 17.89], [-3.31, 0.0, 17.91], [-3.31, -4.33, 17.92], [-1.65, -2.63, 7.17], [-6.61, -0.45, 7.18], [-6.61, -4.78, 7.2], [-1.65, -5.15, 9.32], [-6.61, -2.97, 9.33], [-1.65, -0.78, 9.34], [-6.61, -1.15, 11.46], [-6.61, -5.48, 11.47], [-1.65, -3.3, 11.49], [-6.61, -3.67, 13.6], [-1.65, -1.48, 13.62], [-1.65, -5.82, 13.63], [-6.61, -6.18, 15.75], [-1.65, -4.0, 15.76], [-6.61, -1.82, 15.78], [-1.65, -2.18, 17.89], [0.0, 0.0, 17.91], [-6.61, -4.33, 17.92], [-7.08, -5.9, 33.15], [-3.14, -0.19, 31.99], [-5.23, -1.84, 31.99], [-5.01, -4.27, 30.78], [-4.18, -1.02, 29.63], [-6.04, -5.09, 28.39], [-6.46, -0.2, 28.39], [-6.25, -2.64, 27.15], [-7.08, -5.9, 25.99], [-3.15, -0.19, 24.79], [-5.21, -1.85, 24.73], [-5.02, -4.28, 23.48], [-4.19, -0.95, 22.4], [-5.94, -4.97, 21.08], [-6.35, -0.19, 21.15], [-6.5, -2.63, 20.03], [-2.95, -2.65, 33.15], [-7.27, -3.45, 31.99], [-2.75, -5.1, 31.99], [-0.88, -1.02, 30.78], [-1.7, -4.27, 29.63], [-1.91, -1.83, 28.39], [-3.98, -3.46, 28.39], [-3.77, -5.9, 27.15], [-2.94, -2.64, 25.99], [-7.28, -3.47, 24.77], [-2.75, -5.08, 24.71], [-0.87, -1.02, 23.53], [-1.7, -4.28, 22.34], [-2.03, -1.87, 21.26], [-3.88, -3.24, 20.01], [-3.68, -5.96, 20.17]], "relaxed_positions_A": [[-4.96, -2.63, 7.17], [-3.31, -0.45, 7.18], [-3.31, -4.78, 7.2], [-4.96, -5.15, 9.32], [-3.31, -2.97, 9.33], [-4.96, -0.78, 9.34], [-3.31, -1.15, 11.46], [-3.31, -5.48, 11.47], [-4.96, -3.3, 11.49], [-3.3, -3.69, 13.63], [-4.98, -1.51, 13.62], [-4.97, -5.85, 13.63], [-3.27, -6.21, 15.73], [-5.03, -4.07, 15.76], [-3.3, -1.9, 15.73], [-4.87, -2.26, 17.81], [-3.33, -0.08, 17.75], [-3.31, -4.39, 17.8], [-1.65, -2.63, 7.17], [-6.61, -0.45, 7.18], [-6.61, -4.78, 7.2], [-1.65, -5.15, 9.32], [-6.61, -2.97, 9.33], [-1.65, -0.78, 9.34], [-6.61, -1.15, 11.46], [-6.61, -5.48, 11.47], [-1.65, -3.3, 11.49], [-6.62, -3.68, 13.59], [-1.65, -1.5, 13.61], [-1.65, -5.83, 13.62], [-6.68, -6.25, 15.76], [-1.61, -4.03, 15.8], [-6.64, -1.87, 15.81], [-1.84, -2.28, 18.19], [-0.01, -0.15, 17.99], [-6.64, -4.48, 18.07], [-7.07, -5.86, 33.12], [-3.13, -0.14, 31.96], [-5.22, -1.79, 31.95], [-5.0, -4.22, 30.75], [-4.17, -0.97, 29.6], [-6.03, -5.04, 28.35], [-6.45, -0.15, 28.35], [-6.24, -2.59, 27.12], [-7.06, -5.85, 25.96], [-3.14, -0.15, 24.74], [-5.19, -1.8, 24.7], [-5.0, -4.22, 23.44], [-4.18, -0.96, 22.31], [-5.95, -4.93, 21.07], [-6.38, -0.07, 21.14], [-6.31, -2.5, 20.07], [-2.94, -2.6, 33.12], [-7.26, -3.4, 31.96], [-2.74, -5.05, 31.95], [-0.87, -0.97, 30.75], [-1.69, -4.22, 29.6], [-1.9, -1.78, 28.35], [-3.97, -3.41, 28.35], [-3.76, -5.85, 27.12], [-2.93, -2.59, 25.96], [-7.27, -3.42, 24.73], [-2.74, -5.02, 24.7], [-0.84, -0.94, 23.52], [-1.75, -4.19, 22.28], [-1.93, -1.76, 21.24], [-3.77, -3.24, 20.1], [-3.72, -5.9, 20.04]], "largest_force_eV_per_A": 0.067}, "run_times": ["structure search with the learned potential PET-MAD and D3 (68 atoms): 80 s on 16 vCPUs (Intel Xeon).", "r²SCAN+rVV10 relaxation of a slab in our DFT code, 3 runs (32 to 68 atoms): 101 to 921 s each on 16 vCPUs (AMD EPYC, Intel Xeon).", "r²SCAN+rVV10 single point of a slab in our DFT code (68 atoms): 258 s on 60 vCPUs (Intel Xeon).", "r²SCAN+rVV10 single point of a slab in our DFT code, 2 runs (32 to 36 atoms): 68 to 69 s each on 16 vCPUs (AMD EPYC, Intel Xeon)."]}